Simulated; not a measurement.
{"formula": "YPtAl3", "space_group": "P2_1/m", "property": "Bader charges", "method": {"name": "r²SCAN, with Bader's analysis of the density", "program": "our DFT code", "known_error": "In our tests on over 100 crystals, our DFT code's and VASP's mean charges of an element differed by 0.01 e in the median, and by about 0.3 e at most, in perchlorates, where our DFT code's match a calculation with all the electrons."}, "notes": ["Sites are numbered by element in the order of the structure's list, and are given only where an element's atoms differ by 0.05 e or more.", "A Bader charge is not an oxidation state: in a salt it's usually smaller, and in an alloy it also counts how the atoms share the space.", "Our own script averages the atoms' charges, and gives any maximum of the density on a bond between two like atoms of a non-metal or metalloid to those atoms.", "Electrons between the atoms, as in an electride, count as an atom's unless the density has a maximum there.", "The values leave out spin–orbit coupling."], "caution": "The crystal's structure or ground state is in some doubt; see the notes after the results.", "structure": {"cell": {"a": 6.788, "b": 4.168, "c": 6.865, "beta": 105.13}, "sites": [["Y", "2e", 0.1944, 0.25, 0.1729], ["Pt", "2e", 0.4515, 0.25, 0.7372], ["Al", "2e", 0.0744, 0.25, 0.646], ["Al", "2e", 0.6569, 0.25, 0.483], ["Al", "2e", 0.6698, 0.25, 0.0973]], "relaxed_in": "r²SCAN", "starting_structure": "a calculated one from the Alexandria database"}, "values": {"mean_charges_e": {"Y": 1.55, "Pt": -4.19, "Al": 0.88}, "charges_of_unlike_sites_e": {"Al1": 0.06, "Al2": 1.54, "Al3": 1.05}, "mean_basin_volumes_Å3": {"Y": 17.0, "Pt": 35.6, "Al": 13.7}}, "ground_state": {"method": "r²SCAN", "program": "our DFT code", "energy_above_hull_meV_per_atom": 77, "magnetic_order": "none"}, "notes_on_the_results": {"notes": ["The remaining notes are on the crystal's structure and ground state.", "Another structure of this formula, one built by analogy with a form of YNiAl₃, in space group Pnma, lies 15 meV per atom below the crystal."]}, "run_times": {"this_property": ["Our DFT code, r²SCAN single point with Bader charges (10 atoms, 480 k-points): 19 s on 16 vCPUs (Intel Xeon)."]}}